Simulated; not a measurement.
{"formula": "Na3Cr2TiS6", "space_group": "C2/m", "property": "altermagnetism and spin splitting", "method": {"name": "r²SCAN", "program": "dft", "known_error": "Its classing of a given order agreed with a second analysis for all 137 antiferromagnets in our tests, so it is as sure as the calculated order and structure."}, "notes": ["These values belong to the calculated collinear order, which may well not be the real one, and another order would have others.", "The remaining notes are on the crystal's structure and ground state.", "r²SCAN can choose the wrong magnetic order, or give one to a crystal that really has none."], "caution": "The crystal's structure or ground state is in some doubt; see the notes after the results.", "structure": {"cell": {"a": 6.204, "b": 10.771, "c": 6.825, "beta": 107.57}, "sites": [["Na", "2a", 0, 0, 0], ["Na", "4g", 0, 0.335, 0], ["Cr", "4h", 0, 0.1681, 0.5], ["Ti", "2d", 0, 0.5, 0.5], ["S", "4i", 0.2277, 0, 0.7039], ["S", "8j", 0.2396, 0.3289, 0.7053]], "relaxed_in": "r²SCAN", "starting_structure": "a calculated one from the Alexandria database"}, "values": {"is_altermagnet": false, "largest_spin_moment_within_a_sphere_μB": 2.75}, "ground_state": {"method": "r²SCAN", "program": "dft", "energy_above_hull_meV_per_atom": 17, "magnetic_order": "antiferromagnetic", "kind_of_order_is_decided_in_this_method": false}, "notes_on_the_results": {"notes": ["In the calculated order, spins are opposed in all of the Cr–Ti pairs at 3.57 Å and in all at 3.59 Å. The real crystal's pattern can be another.", "It isn't an altermagnet, since a translation takes one spin's atoms to the other's, which makes the two spins' bands the same at every k-point. None of the orders that were searched is one.", "The remaining notes are on the crystal's structure and ground state.", "The magnetic order is undecided, since the lowest states are too close to rank with confidence.", "The gap depends on the order: in r²SCAN and on the same k-points, another state, with a net moment of 5.0 μB per formula unit, has a gap that is 0.14 eV narrower.", "Without a U, the gap in r²SCAN of a compound with moments on an open d shell can be several times too narrow."]}}